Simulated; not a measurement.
{"formula": "Bi3FeO7", "space_group": "P2_1", "property": "band gap and magnetic moments under pressure", "method": {"name": "r²SCAN+U (U = 2.5 eV on Fe), from cells of slightly less and more volume with the shape and atoms relaxed, at 0 K", "program": "dft", "known_error": "In our tests of r²SCAN on nine mostly stiff crystals without moments, the gap's dE/d ln V was on average 1.0 eV from the measured one and its dE/dP 7 meV per GPa, though a soft crystal's error per GPa can be many times that, and those tests say nothing of a magnet's slopes."}, "notes": ["The slopes leave out spin–orbit coupling, which can change them.", "The remaining notes are on the crystal's structure and ground state.", "In our tests on oxides, the gap in r²SCAN with a U missed measured ones by 0.5 eV on average, and was about as often too wide as too narrow.", "r²SCAN+U can choose the wrong magnetic order, or give one to a crystal that really has none."], "caution": "The crystal's structure or ground state is in some doubt; see the notes after the results.", "structure": {"cell": {"a": 6.353, "b": 7.566, "c": 6.683, "beta": 107.32}, "sites": [["Bi", "2a", 0.0103, 0, 0.4937], ["Bi", "2a", 0.4432, 0.7396, 0.4327], ["Bi", "2a", 0.4515, 0.4828, 0.9815], ["Fe", "2a", 0.0138, 0.251, 0.0164], ["O", "2a", 0.0528, 0.2887, 0.308], ["O", "2a", 0.0827, 0.6959, 0.3109], ["O", "2a", 0.109, 0.5005, 0.9503], ["O", "2a", 0.3123, 0.8199, 0.0909], ["O", "2a", 0.3424, 0.2084, 0.0365], ["O", "2a", 0.3481, 0.4963, 0.6493], ["O", "2a", 0.4249, 0.01, 0.6942]], "relaxed_in": "r²SCAN+U (U = 2.5 eV on Fe)", "starting_structure": "a calculated one from the Alexandria database"}, "values": {"gap_slope_with_pressure_meV_per_GPa": -20.6, "gap_slope_with_log_volume_eV": 2.09, "least_direct_gap_slope_with_log_volume_eV": 2.09, "log_moment_slope_with_log_volume": 0.06, "hydrostatic_bulk_modulus_GPa": 101}, "ground_state": {"method": "r²SCAN+U", "program": "dft", "energy_above_hull_meV_per_atom": 63, "band_gap_eV": 0.8, "band_gap_with_spin_orbit_eV": 0.8, "magnetic_order": "antiferromagnetic"}, "notes_on_the_results": {"notes": ["With 2% less and more volume (steps of 0.02 in ln V), and the shape and atoms relaxed, in the same magnetic order, the pressure changes by +2.19 and −1.87 GPa, which is a bulk modulus of 101 GPa. Each 1% of volume changes a by 0.28%, b by 0.26% and c by 0.46%, and the angles too.", "The r²SCAN+U gap changes by −42 meV when squeezed and by +41 meV when stretched, so dE/d ln V is 2.09 eV and dE/dP is −20.6 meV per GPa.", "The gap stays direct, so the least direct gap has nearly the same slope.", "The integral of the spin density's size, which is 0.44 μB per atom, changes by −0.14% when squeezed and by +0.12% when stretched, so d ln m/d ln V is 0.06.", "The remaining notes are on the crystal's structure and ground state.", "The crystal's relaxation began in space group C222_1 with 22 atoms in the primitive cell, and didn't keep that symmetry.", "The pattern of the opposed spins is in doubt, since the order that was lowest in rougher runs seems to lack a change of structure by which the ground state gained."]}, "run_times": {"this_property": ["r²SCAN+U relaxation in a fixed cell, 7 runs (44 atoms, 75 k-points, spin-polarised): from 6.4 min (5 steps) to 12 min (8 steps) on 16 vCPUs (AMD EPYC), summing to 65 min.", "r²SCAN+U single point, 3 runs (22 atoms, spin-polarised): from 54 s (128 k-points) to 58 s (126 k-points) on 16 vCPUs (AMD EPYC), summing to 2.8 min.", "r²SCAN+U single point with band energies, 3 runs (22 atoms, bands at 67 k-points, spin-polarised): from 71 s to 86 s (both of those: 128 k-points) on 16 vCPUs (AMD EPYC), summing to 4.0 min.", "Together these used 19 vCPU-hours."]}}